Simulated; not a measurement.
{"formula": "MgCdSe2", "space_group": "P3m1", "property": "lattice thermal conductivity", "of": {"temperature_K": 600}, "method": {"name": "the phonons' Boltzmann equation with three-phonon, four-phonon and isotope scattering, and wave-like tunnelling between branches, on forces from r²SCAN+rVV10", "program": "The DFT code, phono3py 4.13 and FourPhonon 1.3, with our own scripts for the force constants", "known_error": "In our tests near 300 K, some in PBEsol, crystals that were too anharmonic for this method or had imaginary modes came out at 0.3 to 4 times the measured value."}, "notes": ["Mg and Cd are ordered here on sites with like surroundings, over which a real sample may mix them at random. The conductivity is the ordered model's. Scattering by disorder is left out, so the disordered alloy's may be several times lower, above all where it mixes unlike masses.", "An element's sites are numbered in the order in which the structure lists them.", "Wavevectors q are in the reciprocal axes of the conventional cell.", "The remaining notes are on the crystal's structure and ground state.", "The gap in r²SCAN+rVV10 is typically 20 to 30% too narrow, by our tests."], "caution": "Some of these results are doubtful; see the notes after them.", "structure": {"cell": {"a": 4.262, "c": 6.922}, "sites": [["Mg", "1a", 0, 0, 0], ["Cd", "1b", "1/3", "2/3", 0.4932], ["Se", "1a", 0, 0, 0.6285], ["Se", "1b", "1/3", "2/3", 0.1111]], "relaxed_in": "r²SCAN+rVV10", "starting_structure": "a calculated one from the Open Quantum Materials Database"}, "values": {"conductivity_W_per_m_K": null}, "ground_state": {"method": "r²SCAN+rVV10", "program": "dft", "energy_above_hull_meV_per_atom": 13, "magnetic_order": "none"}, "notes_on_the_results": {"notes": ["The conductivity isn't settled, since in displacements as large as thermal motion's at 600 K the cubic forces are 33.7% of the harmonic ones, and we trust force constants of the lattice at rest only up to 30%. Its phonons' widths are on average 3.8% of their frequencies. The fitted force constants give no imaginary phonon.", "The solution itself came to 3.14 W/(m K), as a mean over directions. That and the figures below may be far off, and count as no values. In our tests, crystals that were too anharmonic mostly came out at 0.4 to 0.9 times their measured conductivities, but CuI at 4 times. The force constants were fitted to the forces in 150 randomly displaced supercells, with Born charges found by perturbation theory with r²SCAN.", "By direction, the solution came to 3.31 W/(m K) in the plane of a and b, and 2.80 along c.", "The heat capacity is 1.50 MJ/(m³ K). In displacements as large as classical thermal motion's, the cubic forces are 34% of the harmonic ones. The strongest bonds set that figure, which says little of a loosely held atom. Over all the modes, most of which carry little heat, the phonons' widths are on average 3.8% of their frequencies, and would be 2.0% without four-phonon scattering. Four-phonon collisions make 34% of the scattering of those that carry the heat.", "Half of the heat is carried by phonons below 37 cm⁻¹, and nine tenths below 90, in a spectrum that reaches 317 and whose widest gap runs from 200 to 265. Half is carried by free paths of over 25 nm, in modes that hold 1.5% of the heat capacity. Half is carried by phonons that are faster than 1.8 km/s, and half by those that live longer than 13 ps. These medians follow whichever modes still carry the heat, so more scattering can raise them.", "By frequency, in steps of 20 cm⁻¹ from zero, the shares of the heat are 28, 26, 16, 15, 8 and 3%, with 4% above 120. By branch, counted from the lowest at each wavevector, the first 6 carry 20, 26, 25, 13, 13 and 2%, and the other 6 together 1%.", "These are the 8 modes with the largest shares of the heat on this mesh of 3,971 wavevectors, each with its number of equivalent wavevectors, its frequency, speed and lifetime, and their joint share: branch 3 at q = (1/19, 0, 0), ×6, 19 cm⁻¹, 3.9 km/s, 94 ps, 4.9%; branch 2 at q = (1/19, 0, 0), ×6, 9 cm⁻¹, 1.8 km/s, 290 ps, 3.4%; branch 1 at q = (1/19, 0, 0), ×6, 8 cm⁻¹, 1.7 km/s, 240 ps, 2.4%; branch 3 at q = (0, 1/19, 1/11), ×6, 25 cm⁻¹, 3.8 km/s, 50 ps, 2.1%; branch 3 at q = (1/19, 0, 1/11), ×6, 25 cm⁻¹, 3.7 km/s, 47 ps, 1.9%; branch 2 at q = (1/19, 0, 1/11), ×6, 13 cm⁻¹, 2.4 km/s, 110 ps, 1.9%; branch 2 at q = (0, 1/19, 1/11), ×6, 13 cm⁻¹, 2.3 km/s, 110 ps, 1.8%; branch 3 at q = (0, 0, 1/11), ×2, 19 cm⁻¹, 4.3 km/s, 78 ps, 1.7%. The modes nearest Γ also stand for the longer waves that the mesh misses, so their shares, and those of the lowest frequencies, depend on the mesh. The four-phonon rates are sampled at random, so the lifetime and share of a mode that is scattered mostly that way can be far off.", "It would be 62% higher without four-phonon scattering, 1% higher with one isotope of each element, and 2% lower by relaxation times, which treat every collision as resisting the flow. Tunnelling between modes gives 3% of it, or 0.09 W/(m K), which is left out of the shares of the heat above. Our own correction for the longest sound waves, which phono3py's mesh samples poorly, gives 10% of the conductivity. In grains of 100 nm, whose walls scatter every phonon, it is 2.08 W/(m K), or 66% as much. Of the heat in those grains, tunnelling aside, half is carried below 53 cm⁻¹ and nine tenths below 102, and the lowest three branches carry 60%. With the bulk crystal's tunnelling, the conductivity within such a grain is 2.31 W/(m K) along a, 2.31 along b and 1.64 along c. Tunnelling isn't calculated again for the mean values without four-phonon scattering, with one isotope of each element and in grains, but is held at 0.09 W/(m K).", "By the fitted force constants, the lowest optical mode at Γ is 44 cm⁻¹, moving the atoms mostly perpendicular to c, with 61% of its kinetic energy on Se (50% on Se2 and 11% on Se1), 24% on Cd and 15% on Mg; and the lowest mode of the waves that double the cell, at A, is 29 cm⁻¹, moving the atoms mostly perpendicular to c, with 62% of its kinetic energy on Cd and 38% on Se (38% on Se1). Under 40 cm⁻¹ the fit can be off by tens of cm⁻¹, and can hide a weak instability.", "A separate calculation of its harmonic spectrum, by frozen waves, found no imaginary mode at its own wavevectors."]}, "run_times": {"this_property": ["Drawing of randomly displaced supercells: 1 s on 4 vCPUs (Intel Xeon).", "r²SCAN+rVV10 single point, 70 runs: from 10 s (24 atoms, 12 k-points) to 55 s (32 atoms, 36 k-points) on 16 vCPUs (AMD EPYC), summing to 20 min.", "r²SCAN+rVV10 single point, 84 runs: from 12 s (16 atoms, 2×2×2 k-mesh) to 46 s (28 atoms, 2×2×2 k-mesh) on 4 vCPUs (AMD EPYC), summing to 38 min.", "r²SCAN DFPT permittivity and Born charges with their ground state (4 atoms, 196 k-points, further k-points of its own for the field's response): 46 s on 4 vCPUs (AMD EPYC).", "phono3py and FourPhonon, phonon Boltzmann transport with three-phonon scattering and randomly sampled four-phonon processes, after a fit of force constants to given forces (4 atoms, 3,971 three-phonon q-points): 4.0 min on 16 vCPUs (Intel Xeon).", "Together these used 9.0 vCPU-hours."]}}